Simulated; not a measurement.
{"formula": "SrAl2O(BO3)2", "space_group": "R-3c", "property": "Seebeck coefficient against doping and temperature", "of": {"carriers": "electrons"}, "method": {"name": "Boltzmann equation at a constant relaxation time, on HSE06's bands with spin–orbit coupling, as our own script fitted them to its levels and r²SCAN's", "program": "The DFT code and BoltzTraP2 26.3.1", "known_error": "In our only tests with gaps over 1 eV in r²SCAN, on three oxides and TiCoSb, whose gaps reach 2.2 eV, it fell short of all 14 measured coefficients, typically by a third. Our checks add no k-points between the lines that a note describes, so a value can occasionally be off by several times what they show, above all where many bands cross near an edge, as in a supercell."}, "notes": ["Each mass is that of one parabolic band with as many electrons and the same conductivity or Seebeck coefficient.", "The values without an axis are for grains of all orientations side by side.", "While one sign of carrier conducts, the coefficient depends on how the relaxation time changes with energy, and not on its length. The second set of values has scattering in proportion to the density of states, which in doped crystals missed measurements by more, nearly always falling short, and sometimes had the wrong sign.", "The highest power factor is sought among the dopings of 10¹⁷ to 10²¹ per cm³ that give the coefficient the carriers' own sign, and leave the Fermi level within 0.5 eV of the gap.", "Doping only moves the Fermi level in the static crystal's bands, which is crude at 10²¹ per cm³. Phonon drag and polarons are left out, and whether the crystal can be so doped or so heated isn't calculated.", "The remaining notes are on the crystal's structure and ground state.", "The gap in r²SCAN is typically 20 to 30% too narrow, by our tests."], "caution": "Some of these results are doubtful; see the notes after them.", "values": {"net_doping_per_cm3": [1e+18, 1e+19, 1e+20, 1e+21], "seebeck_coefficient_microvolt_per_K": {"300 K": [-414, -222, -73, null], "600 K": [-503, -307, -130, null], "900 K": [-555, -358, -172, null]}, "seebeck_coefficient_with_scattering_by_density_of_states_microvolt_per_K": {"300 K": [-370, -182, -49, null], "600 K": [-457, -263, -95, null], "900 K": [-508, -312, -131, null]}, "seebeck_coefficient_by_axis_microvolt_per_K": {"a": {"300 K": [-413, -222, -73, null], "600 K": [-503, -307, -131, null], "900 K": [-556, -359, -174, null]}, "c": {"300 K": [-414, -222, -73, null], "600 K": [-502, -306, -127, null], "900 K": [-553, -356, -169, null]}}, "conductivity_over_relaxation_time_1e18_per_ohm_m_s": {"300 K": [0.052, 0.52, 5.1, null], "600 K": [0.051, 0.51, 5.0, null], "900 K": [0.05, 0.5, 4.9, null]}, "conductivity_over_relaxation_time_by_axis_1e18_per_ohm_m_s": {"a": {"300 K": [0.05, 0.5, 4.8, null], "600 K": [0.049, 0.49, 4.8, null], "900 K": [0.048, 0.48, 4.7, null]}, "c": {"300 K": [0.056, 0.56, 5.5, null], "600 K": [0.055, 0.55, 5.4, null], "900 K": [0.053, 0.53, 5.2, null]}}, "fermi_level_above_the_conduction_band_bottom_eV": {"300 K": [-0.06, 0.01, 0.14, null], "600 K": [-0.17, -0.05, 0.12, null], "900 K": [-0.31, -0.12, 0.1, null]}, "conductivity_mass_in_electron_masses": {"300 K": [0.54, 0.54, 0.56, null], "600 K": [0.55, 0.55, 0.57, null], "900 K": [0.57, 0.57, 0.58, null]}, "seebeck_mass_in_electron_masses": {"300 K": [0.54, 0.54, 0.54, null], "600 K": [0.54, 0.54, 0.54, null], "900 K": [0.54, 0.54, 0.54, null]}, "highest_power_factor_over_relaxation_time_1e10_W_per_m_K2_s": {"300 K": 3.1, "600 K": 8.4, "900 K": 15}, "doping_at_that_power_factor_per_cm3": {"300 K": 4e+19, "600 K": 9e+19, "900 K": 2e+20}, "seebeck_coefficient_at_that_power_factor_microvolt_per_K": {"300 K": -130, "600 K": -137, "900 K": -137}, "gap_of_these_bands_eV": 6.41}, "structure": {"cell": {"a": 4.915, "c": 47.997}, "sites": [["Sr", "6b", 0, 0, 0], ["Al", "12c", 0, 0, 0.215], ["B", "12c", 0, 0, 0.1327], ["O", "6a", 0, 0, 0.25], ["O", "36f", 0.0293, 0.4229, 0.0327]], "relaxed_in": "r²SCAN", "starting_structure": "a measured one from the Crystallography Open Database"}, "ground_state": {"method": "r²SCAN", "program": "dft", "energy_above_hull_meV_per_atom": 22, "magnetic_order": "none"}, "notes_on_the_results": {"notes": ["The bands are r²SCAN's, corrected by a fit to HSE06's own levels at 34 k-points. Near the edges the fit misses a point that is left out of it by about 1 meV, on average.", "The bands have a gap of 6.41 eV, against a gap of 5.30 eV in r²SCAN with spin–orbit coupling.", "The sums count the calculated bands' states within 1.2 eV of the band edges, with BoltzTraP2's limit on the Fermi function's argument (fd._FD_XMAX) set to 60. For the second set, our script finds the mean squared velocity at each energy in bins of 0.005 meV, on up to eight randomly shifted k-meshes.", "BoltzTraP2 interpolated the bands from 287 k-points that symmetry leaves distinct, and misses further points near the edges by about 1 meV. The crystal's lattice planes lie up to 16.0 Å apart, so each k-point near a band edge was put on a line of 16 across the zone, at right angles to those planes. As a check, the sums were repeated with lines of half as many, and with a Fourier series that is smoother from one line to the next, each time with other random shifts. That changes the given tables of Seebeck coefficients and conductivities by 2% or less, with a coefficient's size taken as at least 86 μV/K and at most 500.", "A null Seebeck coefficient at one doping is where the Fermi level would lie over 0.5 eV beyond the gap, which wasn't calculated."]}, "run_times": {"this_property": ["r²SCAN+SOC single point with band energies, 7 runs (24 atoms, 49 k-points): from 11 s (bands at 3 k-points) to 2.9 min (bands at 111 k-points) on 16 vCPUs, summing to 6.3 min.", "Gaussian-process model of a hybrid's correction to the bands, 3 runs: 1 to 2 s each on 4 vCPUs (Intel Xeon), summing to 4 s.", "HSE06+SOC single point with band energies, 2 runs (24 atoms, 16 k-points, light settings): 3.6 min (bands at 12 k-points) and 3.9 min (bands at 18 k-points) on 16 vCPUs (AMD EPYC).", "BoltzTraP2, band interpolation and Boltzmann transport, 3 runs (24 atoms, 14 bands): from 25 s to 41 s (both of those: 287 irreducible k-points) on 4 vCPUs (AMD EPYC), summing to 1.7 min.", "Together these used 3.8 vCPU-hours."]}}